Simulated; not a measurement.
{"formula": "Na3Sc2UTe6", "space_group": "C2/m", "property": "refractive index and optical absorption", "method": {"name": "r²SCAN+rVV10 by independent particles, moved to HSE06's gap, without excitons, local fields, phonons or spin–orbit coupling", "program": "dft", "known_error": "We have no test on magnets, and in our tests on 54 other crystals with direct gaps over 1.2 eV, it missed the refractive index measured below the gap by 3% on average."}, "notes": ["Spin–orbit coupling, which is left out, splits a partly filled f shell, and may change the gap and this spectrum markedly.", "The onsets share the error of HSE06's gap. We have no test on such magnets, and in our tests on four magnetic dioxides of actinides HSE06 missed the measured gap by 0.3 eV on average.", "The remaining notes are on the crystal's structure and ground state.", "A partly filled 5f shell has several states in r²SCAN, and a calculation can end in one that is up to 0.1 eV per atom above the lowest, with another gap and another ranking of the magnetic orders.", "The ground state's moments on uranium are the spins alone, without the orbital moments that spin–orbit coupling brings. The real moments on uranium, and their order, may be quite different, or they may vanish.", "r²SCAN+rVV10 can choose the wrong magnetic order, or give one to a crystal that really has none."], "caution": "Some of these results are doubtful; see the notes after them.", "structure": {"cell": {"a": 7.481, "b": 12.964, "c": 7.823, "beta": 108.7}, "sites": [["Na", "2a", 0, 0, 0], ["Na", "4g", 0, 0.3396, 0], ["Sc", "4h", 0, 0.1678, 0.5], ["U", "2d", 0, 0.5, 0.5], ["Te", "4i", 0.2246, 0, 0.7285], ["Te", "8j", 0.2528, 0.3243, 0.7298]], "relaxed_in": "r²SCAN+rVV10", "starting_structure": "a calculated one from the Alexandria database"}, "values": {"refractive_index_at_long_wavelengths": 2.76, "electronic_permittivity": 7.62, "refractive_index_at_589_nm": 2.76, "refractive_index_at_589_nm_by_polarisation": {"perpendicular to the ab plane": 2.64, "at 20° from b": 2.79, "at 21° from a": 2.86}, "birefringence_at_long_wavelengths": 0.359, "birefringence_at_589_nm": 0.223, "abbe_number": null, "onset_of_direct_absorption_at_1_per_μm_eV": 1.24, "onset_above_band_gap_eV": 0.05, "onset_of_direct_absorption_at_10_per_μm_eV": 1.42, "direct_absorption_at_589_nm_per_μm": 2.7, "efficiency_of_an_ideal_solar_cell_0.5_μm_thick_by_direct_absorption_percent": 27.8}, "ground_state": {"method": "r²SCAN+rVV10", "program": "dft", "energy_above_hull_meV_per_atom": 10, "magnetic_order": "antiferromagnetic"}, "notes_on_the_results": {"notes": ["Every transition is moved up by 0.91 eV, which makes the least direct gap 1.23 eV, as in HSE06. The band gap in HSE06 is 1.19 eV, and without phonons nothing is absorbed between the two.", "The transition across r²SCAN+rVV10's least direct gap is weak: its Kane energy 2|p|²/m is 0.05 eV, as a mean over polarisations. The first transition at that point whose mean Kane energy is 1 eV or more lies 1.99 eV higher.", "The polarisations' onsets lie close together: their spread, from where one reaches 1 per μm to where all do, is 0.05 eV.", "Up to 8 eV, the mean ε₂, smoothed by 0.1 eV, has peaks of 4.0 at 1.5 eV, 11 at 3.4 eV, 8.3 at 4.9 eV and 8.2 at 7.4 eV.", "Light of 589 nm lies above the direct gap, so the index there is the real part of a complex one, which we haven't tested and which can change fast with the wavelength. The mean index rises by 0.3966 from 656 to 486 nm, for an Abbe number of 4.4, which doesn't count, since the crystal absorbs at or near those wavelengths.", "Sunlight (AM1.5G) offers 40.5 mA/cm² above the band gap of 1.19 eV, of which a film 500 nm thick on a mirror, with no reflection at its front, absorbs 33.9. With only the radiative loss of a perfect absorber with that gap, a film's efficiency would be 27.8%. That is as uncertain as the absorption near the edge.", "The shift exceeds the gap that it corrects, so the strength of the absorption near the edge is uncertain. Where that absorption is strong, the index is uncertain too, even at long wavelengths. In a magnet one shift for all transitions is crude, and those within an ion's own shell, which colour many such crystals, are missing. With uranium, spin–orbit coupling could lower the edge by anything from almost nothing to about 1.2 eV, and no value from this spectrum is corrected for that. If p, d or f levels of uranium and Te form a band edge, spin–orbit coupling mixes them, which can brighten a weak or forbidden transition, though not one that parity forbids. r²SCAN+rVV10 misplaces the f levels of uranium, so the transitions from or to them are unreliable.", "The remaining notes are on the crystal's structure and ground state.", "The ground state's band edges weren't searched for again with spin–orbit coupling, so its gap with that may be too wide.", "In r²SCAN+rVV10, a gap as narrow as this crystal's is often half the real one, or less."]}, "run_times": {"this_property": ["HSE06 single point with band energies, with its SCF unconverged, 2 runs (24 atoms, 12 k-points, bands at 8 k-points, spin-polarised): 3.5 to 4.2 min each on 32 vCPUs (Intel Xeon).", "PBEsol+U single point, 2 runs (24 atoms, 4 k-points, spin-polarised): 17 s to 9.2 min each on 4 vCPUs (Intel Xeon).", "PBEsol+U search for the lowest filling of the orbitals (24 atoms, 4 k-points, spin-polarised, light settings): 3.8 min on 4 vCPUs (Intel Xeon).", "HSE06 single point with band energies (24 atoms, 12 k-points, bands at 8 k-points, spin-polarised): 29 min on 32 vCPUs (Intel Xeon).", "r²SCAN+rVV10 single point with independent-particle optics, with its SCF unconverged, 4 runs (24 atoms, 90 k-points, spin-polarised): from 14 min (1 k-point for the optics, 75 empty bands) to 26 min (170 empty bands) on 16 vCPUs (Intel Xeon), summing to 71 min.", "r²SCAN+rVV10 single point with independent-particle optics, 2 runs (24 atoms, 90 k-points, spin-polarised): 51 min (1 k-point for the optics, 75 empty bands) and 3.3 h (170 empty bands, k·p interpolation between the k-points) on 32 vCPUs (Intel Xeon).", "Together these used 172 vCPU-hours."]}}